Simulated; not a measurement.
{"formula": "La5Bi4Se", "space_group": "Immm", "property": "Bader charges", "method": {"name": "r²SCAN+rVV10, with Bader's analysis of the density", "program": "our DFT code", "known_error": "In our tests on over 100 crystals, our DFT code's and VASP's mean charges of an element differed by 0.01 e in the median, and by about 0.3 e at most, in perchlorates, where our DFT code's match a calculation with all the electrons."}, "notes": ["Sites are numbered by element in the order of the structure's list, and are given only where an element's atoms differ by 0.05 e or more.", "A Bader charge is not an oxidation state: in a salt it's usually smaller, and in an alloy it also counts how the atoms share the space.", "Our own script averages the atoms' charges, and gives any maximum of the density on a bond between two like atoms of a non-metal or metalloid to those atoms.", "Electrons between the atoms, as in an electride, count as an atom's unless the density has a maximum there.", "The values leave out spin–orbit coupling."], "values": {"mean_charges_e": {"La": 1.56, "Bi": -1.58, "Se": -1.44}, "charges_of_unlike_sites_e": {"La1": 1.57, "La2": 1.53, "La3": 1.58}, "mean_basin_volumes_Å3": {"La": 25.0, "Bi": 46.3, "Se": 37.3}}, "structure": {"cell": {"a": 4.61, "b": 6.539, "c": 23.037}, "sites": [["La", "2a", 0, 0, 0], ["La", "4i", 0, 0, 0.2013], ["La", "4i", 0, 0, 0.4052], ["Bi", "4j", 0.5, 0, 0.0995], ["Bi", "4j", 0.5, 0, 0.3039], ["Se", "2d", 0.5, 0, 0.5]], "relaxed_in": "r²SCAN+rVV10", "starting_structure": "a calculated one from the Alexandria database"}, "ground_state": {"method": "r²SCAN+rVV10", "program": "our DFT code", "energy_above_hull_meV_per_atom": 12, "magnetic_order": "none"}, "run_times": {"this_property": ["Our DFT code, r²SCAN+rVV10 single point with Bader charges (10 atoms, 288 k-points): 20 s on 16 vCPUs (AMD EPYC)."]}}